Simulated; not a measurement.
{"formula": "Sr3Au4Sb2", "space_group": "C2/m", "property": "Mössbauer parameters", "of": {"nucleus": "197Au"}, "method": {"name": "r²SCAN+rVV10", "program": "dft", "known_error": "Those of linear gold(I) were 11 to 38% too small, and those of square-planar gold(III) up to 1.9 mm/s off, most of all where the measured one is near zero."}, "notes": ["Spin–orbit coupling is left out, which can move the gradients at and beside Au and Sb. In our tests it moved some heavy elements' by next to nothing, and Bi's in Bi₂Se₃ by over half.", "The line was fitted to shifts from −1.47 to +2.45 mm/s, so one outside that range may be further off."], "values": {"sites": {"Au1": {"isomer_shift_mm_per_s": null, "quadrupole_splitting_mm_per_s": 4.48, "Vzz_1e21_V_per_m2": 42.2, "asymmetry": 0.0, "Vzz_axis": "at 90° to its shortest bond (to Sb)"}, "Au2": {"isomer_shift_mm_per_s": null, "quadrupole_splitting_mm_per_s": 4.05, "Vzz_1e21_V_per_m2": 37.9, "asymmetry": 0.21, "Vzz_axis": "at 90° to its shortest bond (to Au)"}}}, "structure": {"cell": {"a": 11.693, "b": 4.676, "c": 9.249, "beta": 108.3}, "sites": [["Sr", "2a", 0, 0, 0], ["Sr", "4i", 0.337, 0, 0.3307], ["Au", "4i", 0.0552, 0, 0.3901], ["Au", "4i", 0.2776, 0, 0.9434], ["Sb", "4i", 0.3884, 0, 0.7201]], "relaxed_in": "r²SCAN+rVV10", "starting_structure": "a calculated one from the Alexandria database"}, "ground_state": {"method": "r²SCAN+rVV10", "program": "dft", "energy_above_hull_meV_per_atom": 33, "magnetic_order": "none"}, "notes_on_the_results": {"notes": ["The parameters are for atoms at rest. Velocities are for the γ ray of 77.3 keV. The splitting has the sign of eQVzz, for the ground level's tabulated quadrupole moment Q of +547 mb (Stone, IAEA, INDC(NDS)-0833, 2021). A site's number counts its element's sites in the structure's order.", "At Au1 the isomer shift comes out as +3.59 mm/s.", "At Au2 the isomer shift comes out as +4.30 mm/s.", "By Löwdin's projections in the DFT code, Au1's d orbitals hold 9.69 electrons, and dxy + dx²−y² − (dxz + dyz)/2 − dz² is −0.06, with z along the axis of Vzz; Au2's d orbitals hold 9.71 electrons, and dxy + dx²−y² − (dxz + dyz)/2 − dz² is −0.04, with z along the axis of Vzz. These counts move charge from anions to cations, so they compare only between sites with like neighbours, and to about 0.03 electron. A positive imbalance makes Vzz more positive, but uneven p orbitals, which aren't counted, often outweigh it.", "The isomer shift is against a source in Pt, from the density at the nucleus by a straight line that is fitted to the measured shifts of 12 sites. It misses those by nearly a fifth of their range, so the shift isn't given as a value."]}, "run_times": {"this_property": ["r²SCAN+rVV10 single point with electric field gradients (9 atoms, 1,728 k-points): 41 s on 16 vCPUs (Intel Xeon).", "r²SCAN+rVV10 single point with electric field gradients on a coarser k-mesh as a check (9 atoms, 768 k-points): 3.3 min on 4 vCPUs (Intel Xeon).", "r²SCAN+rVV10 single point (9 atoms, 450 k-points): 23 s on 16 vCPUs (AMD EPYC).", "Together these used 30 vCPU-minutes."]}}